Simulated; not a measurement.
{"material": "amorphous Ge₂₉Ga₁₄Se₄₀Te₁₇", "nominal_atomic_percent": {"Ga": 14.0, "Ge": 29.0, "Se": 40.0, "Te": 17.0}, "how_its_cells_were_made": "A learned potential (a NEP) cooled 6 melts of about 100 atoms (starting temperature 1200 K) at 0.7 K/ps, under 0.3 GPa, and another, PET-MAD, annealed them. VASP, in r²SCAN+rVV10 without spin, then relaxed each glass's atoms and volume at 0 K. The melts were cooled under a load, which was chosen to bring six trial glasses near their measured densities. So fast a quench leaves more disorder than a real glass has, and the composition may really crystallise or unmix.", "cell": "Number 6 of 6. One cell's values scatter about the glass's.", "atoms_in_the_cell": {"Ga": 14, "Ge": 29, "Se": 40, "Te": 17}, "structure": {"method": "A learned potential's quench, last relaxed in r²SCAN+rVV10 by our DFT code.", "cubic_cell_side_angstrom": 14.19, "positions_angstrom": {"Ga": [[12.95, 9.48, 2.31], [4.61, 1.51, 7.37], [0.7, 8.72, 13.27], [9.69, 7.06, 11.33], [4.86, 13.24, 1.3], [2.95, 11.92, 12.44], [13.18, 0.09, 6.64], [4.34, 2.89, 0.62], [7.24, 3.72, 2.57], [5.15, 10.25, 4.23], [2.88, 5.62, 12.3], [1.72, 0.52, 14.14], [1.81, 9.53, 4.67], [8.7, 10.17, 5.51]], "Ge": [[10.64, 8.32, 0.75], [9.77, 13.12, 12.92], [6.08, 0.05, 12.08], [8.94, 10.8, 12.65], [13.15, 5.84, 11.57], [13.16, 6.0, 3.73], [11.47, 2.88, 4.33], [6.92, 5.77, 9.44], [0.88, 3.17, 5.58], [12.45, 2.75, 13.54], [6.26, 8.81, 10.87], [6.07, 5.82, 0.37], [8.64, 10.32, 8.79], [9.89, 5.67, 1.75], [9.88, 3.64, 9.55], [9.84, 11.68, 1.86], [1.92, 6.25, 5.45], [2.83, 12.98, 5.69], [2.37, 10.99, 1.52], [6.13, 1.98, 10.16], [12.14, 13.71, 12.23], [0.12, 2.65, 10.41], [9.24, 13.71, 5.85], [3.84, 8.46, 11.2], [4.29, 4.61, 6.9], [10.96, 11.94, 9.07], [8.45, 3.09, 7.44], [9.09, 2.85, 4.99], [1.45, 13.62, 8.96]], "Se": [[7.03, 8.8, 4.58], [5.92, 1.06, 0.38], [1.36, 4.93, 3.56], [11.06, 8.36, 3.25], [0.51, 12.39, 6.93], [3.08, 7.86, 13.44], [2.52, 13.49, 1.91], [7.73, 1.62, 3.5], [0.91, 11.12, 13.65], [4.21, 6.78, 5.36], [4.14, 3.09, 9.2], [3.48, 10.55, 6.11], [2.05, 2.61, 1.04], [9.42, 13.83, 0.98], [4.09, 2.65, 5.39], [13.16, 4.63, 9.54], [7.78, 11.94, 6.95], [4.98, 4.47, 2.36], [0.39, 1.58, 8.04], [4.85, 4.29, 12.84], [0.35, 7.97, 5.74], [9.43, 6.11, 9.11], [7.73, 3.63, 10.85], [11.98, 1.74, 11.26], [1.64, 4.86, 7.33], [13.84, 7.7, 0.96], [7.49, 7.36, 12.33], [6.88, 4.88, 7.06], [12.11, 10.53, 7.34], [8.17, 4.26, 0.39], [10.99, 14.11, 7.68], [2.64, 0.07, 12.03], [11.79, 4.04, 2.19], [3.24, 6.47, 10.08], [7.06, 1.14, 7.97], [8.54, 0.51, 11.7], [11.77, 10.89, 0.66], [3.99, 13.48, 7.85], [11.03, 5.54, 12.66], [4.74, 11.37, 13.96]], "Te": [[12.53, 4.5, 6.06], [6.94, 11.35, 11.02], [13.31, 12.21, 10.49], [12.94, 0.75, 4.11], [8.13, 9.9, 0.85], [3.56, 8.47, 2.98], [0.25, 11.23, 3.46], [8.65, 5.39, 4.17], [6.52, 8.52, 8.31], [5.99, 12.61, 3.55], [10.56, 11.73, 4.37], [0.55, 4.59, 13.25], [13.96, 8.19, 10.89], [10.32, 8.72, 7.02], [13.28, 0.23, 0.31], [10.82, 9.42, 11.49], [2.88, 10.63, 10.18]]}}, "density": {"method": "The volume that VASP's r²SCAN+rVV10 gave after the learned potential's quench.", "known_error": "It was about 4% under the measured density in 32 chalcogenide glasses and films.", "g_per_cm3": 4.89}, "thermal_conductivity": {"method": "Calculated by the harmonic theory of Allen and Feldman, in r²SCAN+rVV10 without spin, by our plane-wave PAW DFT code. That relaxed the cell's atoms again at its volume, to 0.003 eV/Å, and found its force constants by perturbation theory, at 420 eV and Γ. They were interpolated to 4×4×4 wavevectors, with the long-ranged forces of the Born charges. A mode's diffusivity sums its couplings to the others by the heat flux, and we gave that sum's delta function a Gaussian's standard deviation of 0.39 meV, which is four spacings of the lower half of the modes. The modes have Bose–Einstein statistics, and the structure is frozen at every temperature. Anharmonicity, the long free paths of sound waves, any electrons' heat and a film's interfaces are left out.", "known_error": "It usually reads low, and it failed its check on changes. For about 35 chalcogenide glasses and films at room temperature, it gave a median of about 0.75 of the measured value, and 0.6 to 1.15 for eight in ten. Most bulk selenides read about 0.7, as did Ge₂Sb₂Te₅, the best-measured film, while one laboratory's films and two Te-rich glasses mostly read high. It followed the changes among bulk Ge–Ga–Se glasses, but among like tellurides it did worse than assuming none. Other temperatures are unchecked, and many such glasses soften or crystallise below 600 K.", "at_300_k_w_per_m_k": 0.188, "along_x_y_and_z_at_300_k_w_per_m_k": [0.203, 0.204, 0.157], "by_temperature_w_per_m_k": {"100 K": 0.168, "150 K": 0.179, "200 K": 0.184, "250 K": 0.187, "300 K": 0.188, "400 K": 0.189, "500 K": 0.19, "600 K": 0.19}}, "dielectric_response": {"method": "Perturbation theory in r²SCAN+rVV10 by our DFT code, on one shifted k-point, with the ions' part from the harmonic modes at Γ. One soft mode can dominate that part in a cell.", "known_error": "These weren't checked against measurements, and defect levels in a quenched cell's gap can inflate them. In 99 chalcogenide cells the electronic constant was a median 6% above that of a method in VASP, and the static one 9%.", "electronic_dielectric_constant": 10.4, "static_dielectric_constant": 21.0, "mean_born_charges_e": {"Ga": 2.49, "Ge": 2.22, "Se": -1.98, "Te": -1.18}}, "run_times": ["r²SCAN+rVV10 relaxation, perturbation theory with a field and Allen–Feldman sums in our DFT code (100 atoms): 3,687 s on 16 vCPUs (AMD EPYC)."]}